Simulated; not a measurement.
{"what": "The least recoil energy that knocks SiF off a surface, as in sputtering and in the ion step of plasma atomic layer etching", "surface": "Si(111), with one H on each top Si atom, then modified (H replaced by F: 6 in the cell, or 5.2 per nm²)", "kick": "It's given to the group SiF, led by its Si, along the outward normal. All its atoms get the same velocity, whereas a real collision usually hits one. Of a recoil of the Si alone, only 60% would be the motion of the group as a whole, so its threshold could be quite different.", "series": "Other records change the material, its ending, the modifier, its coverage, the kicked atoms or the angle.", "method": "Born–Oppenheimer molecular dynamics in plane-wave PAW DFT, with r²SCAN in VASP, a cutoff of 400 eV and no dipole correction. It has a shifted 2×2 mesh, Gaussian smearing of 0.08 eV, whose free energy it follows, and the PAW files F, H and Si.", "search": "The kicked atoms are given one common velocity, and the rest start still, at 0 K. Velocity Verlet moves them on VASP's forces, with no thermostat and a time step that keeps each move under about 0.1 Å. As bonds stretch, the electrons are solved again from spin-polarised starts, and a lower state is taken. A trial near the threshold then goes back to about where that state became the lower. The energy that it still gains is added to the outward motion of the kicked atoms and their ligands. A trial ends once the leading atom has turned back, or has come clear, with whatever it carries, by 2.5 Å more than the covalent radii's sum and at least 4 Å, or by 0.8 Å less once it's over the whole slab and pulled by under 0.2 eV/Å. One that does neither in 1.6 ps or 700 steps, or that nears the slab's next image, counts as not leaving. One that is clear counts as leaving if it has energy to spare. That is its kinetic energy along the normal, less the binding that remains and the numerical drift of the total energy, of which a hot molecule, or one with atoms that weren't kicked, is charged only its rise's share. The binding comes from the slab and the fragment calculated apart, each neutral and as it stands. Kicks are tried until one that takes it off and one that doesn't lie within 6%. That assumes that a stronger kick never does less, which can fail where the atom runs into others or can take them with it. Where that seemed likely, a weaker kick was tried too.", "limits": "This is one site and one direction, and counts only the first flight. What leaves is taken to be neutral, and the electrons stay in their lowest state that was found. Their total spin is free to change, which a real flight may be too quick for, and would then cost more. There are no vibrations, which would spread the threshold, and no spin–orbit coupling, which would lower it for a heavy open-shell atom. It isn't the ion energy at which sputtering begins, since an ion passes on only part of its energy, and that has to be turned outwards.", "check_against_measurements": "Three thresholds in r²SCAN were checked against electron-beam damage. A threshold's largest part is the energy to free an atom, which was checked by 24 elements' cohesive energies, without zero-point or spin–orbit terms. In r²SCAN those are a mean of 0.36 eV (6%) off, and the differences between elements 0.51 eV (25%), of which 94% have the right sign. The three thresholds meet the marks that were set beforehand, but those differences miss theirs, of 20%, so a comparison between elemental solids is rough. Si's own cohesive energy is 4.67 eV, 0.2% over its sublimation enthalpy at 298 K (CODATA, 1989). Its bonds to other elements weren't checked.", "slab": "F₆H₁₂Si₅₄, over 115 Å². The slab was cut from the bulk crystal, with 3 bilayers and an H-capped back. The lowest bilayer and its H are held. The modified layer is the lowest, in r²SCAN+rVV10 in our DFT code, of those that learned potentials proposed after 9,189 trial structures. A plasma leaves a layer that is less ordered, and often thicker. Its lattice is r²SCAN+rVV10's, from our DFT code. Its free atoms were relaxed in r²SCAN in VASP, to a largest force of 0.03 eV/Å.", "threshold_in_r²SCAN": {"eV": 7.26, "between_eV": [7.07, 7.459], "found": "as the middle of those two kicks, to within 2.7%", "the_Si_leaves_just_above_it_as": "SiF", "ratio_to_the_frozen_removal_energy": 1.18}, "the_kicked_atoms": {"about": "In r²SCAN, before the kick. Bonds are judged by distance, up to 1.25 times the covalent radii's sum, but none is counted between a compound's cations, and only one for an H on a non-metal. Bader's charges scatter by about 0.1 e between like atoms, and divide a bond between the host's own atoms unreliably.", "kicked_mass_Da": 47.1, "depth_of_the_Si_under_the_highest_atom_Å": 1.62, "bonds_to_the_rest_Å": {"Si–Si": [2.35, 2.35, 2.35]}, "bonds_within_the_group_Å": {"Si–F": [1.62]}, "Bader_charges_e": {"the_kicked_Si": 0.67, "the_whole_group": -0.18, "mean_of_the_atoms_that_hold_it": {"Si": 0.03}}, "the_slab's_gap_on_these_k_points_eV": 1.39}, "frozen_removal_energy": {"about": "The energy to take the kicked atoms far away with every atom frozen, theirs and the slab's, as single points on the r²SCAN structure. The slab and the free atoms are each neutral, and each the lowest that a few starting spins led to. The other methods start from r²SCAN's electronic states, and only rVV10 has long-range dispersion. Nothing relaxes, so it's more than a desorption energy.", "eV": {"r²SCAN": 6.17, "r²SCAN+rVV10": 6.36, "PBEsol": 5.99, "RPBE": 5.29, "HSE06": 6.3}, "the_methods": "agree that it costs energy", "spread_eV": 1.07, "spread_%_of_r²SCAN's": 17.3, "moments_in_r²SCAN_μB": {"free SiF": 1, "the slab that is left": 0.0}, "note": "A level of the slab's is partly filled, by the smearing or at only some k-points, so its moment isn't an isolated vacancy's."}, "trials_in_r²SCAN": [{"kick_eV": 7.07, "outcome": "the Si turned back", "after_fs": 196, "steps_calculated": 131, "highest_rise_of_the_group's_centre_Å": 2.8, "gained_by_changes_of_spin_state_eV": 0.03, "drift_of_the_total_energy_%_of_the_kick": 1.1}, {"kick_eV": 7.459, "outcome": "SiF leaves", "after_fs": 154, "steps_calculated": 123, "highest_rise_of_the_group's_centre_Å": 3.6, "kinetic_energy_along_the_normal_eV": 0.28, "binding_that_remains_eV": 0.21, "spare_eV": 0.0, "gained_by_changes_of_spin_state_eV": 0.02, "drift_of_the_total_energy_%_of_the_kick": 0.9}, {"kick_eV": 7.869, "outcome": "SiF leaves", "after_fs": 124, "steps_calculated": 99, "highest_rise_of_the_group's_centre_Å": 3.64, "kinetic_energy_along_the_normal_eV": 0.79, "binding_that_remains_eV": 0.28, "spare_eV": 0.43, "gained_by_changes_of_spin_state_eV": 0.02, "drift_of_the_total_energy_%_of_the_kick": 1.0}, {"kick_eV": 8.944, "outcome": "SiF leaves", "after_fs": 96, "steps_calculated": 64, "highest_rise_of_the_group's_centre_Å": 3.66, "kinetic_energy_along_the_normal_eV": 1.99, "binding_that_remains_eV": 0.3, "spare_eV": 1.61, "gained_by_changes_of_spin_state_eV": 0.07, "drift_of_the_total_energy_%_of_the_kick": 0.9}], "the_slowest_flight_that_left": {"about": "In r²SCAN, after the kick of 7.459 eV. The rise, the kinetic energy and the pull are along the normal, for the centre of mass of the kicked atoms with any ligands that hung on them, less any that have broken away. Their moment is that within the PAW spheres, which hold only part of it.", "columns": ["fs", "rise_Å", "kinetic_energy_eV", "the_cell's_potential_energy_eV", "pull_back_eV_per_Å", "moment_μB"], "rows": [[10.3, 0.56, 6.38, 1.05, 3.64, 0.0], [20.8, 1.04, 4.25, 2.95, 4.72, 0.0], [34.3, 1.52, 2.24, 4.69, 2.68, 0.17], [52.3, 2.01, 1.44, 5.4, 1.03, 0.08], [76.3, 2.53, 0.88, 6.14, 1.09, 0.12], [106.3, 3.01, 0.49, 6.69, 0.58, 0.19], [146.8, 3.52, 0.3, 6.27, 0.31, 0.25]], "hardest_pull_eV_per_Å": 4.79, "at_a_rise_of_Å": 1.11, "as_SiF_comes_clear": {"angle_from_the_normal_deg": 1, "kinetic_energy_of_its_sideways_motion_eV": 0.0, "kinetic_energy_of_its_rotation_and_vibration_eV": 0.0, "kinetic_energy_of_the_slab_eV": 0.96, "largest_move_of_an_atom_of_the_slab_Å": 0.19}}, "tests_of_the_method": {"The frozen removal energy in r²SCAN on a Γ-centred 3×3 mesh": {"eV": 6.17, "difference_eV": 0.0, "difference_%": 0.0}}, "structure": {"about": "In Å, with atoms counted from 0.", "cell": [[11.531, 0.0, 0.0], [-5.766, 9.986, 0.0], [0.0, 0.0, 24.1]], "symbols": ["Si", "Si", "Si", "Si", "Si", "Si", "Si", "Si", "Si", "Si", "Si", "Si", "Si", "Si", "Si", "Si", "Si", "Si", "H", "H", "H", "H", "H", "H", "H", "H", "H", "Si", "Si", "Si", "Si", "Si", "Si", "Si", "Si", "Si", "Si", "Si", "Si", "Si", "Si", "Si", "Si", "Si", "Si", "Si", "Si", "Si", "Si", "Si", "Si", "Si", "Si", "Si", "Si", "Si", "Si", "Si", "Si", "Si", "Si", "Si", "Si", "F", "H", "H", "F", "F", "F", "H", "F", "F"], "positions": [[1.922, 7.767, 3.496], [5.766, 1.11, 3.496], [3.844, 4.438, 3.496], [5.766, 7.767, 3.496], [9.609, 1.11, 3.496], [7.687, 4.438, 3.496], [-1.922, 7.767, 3.496], [1.922, 1.11, 3.496], [0.0, 4.438, 3.496], [0.0, 6.658, 4.28], [3.844, 0.0, 4.28], [1.922, 3.329, 4.28], [3.844, 6.658, 4.28], [7.687, 0.0, 4.28], [5.766, 3.329, 4.28], [-3.844, 6.658, 4.28], [0.0, 0.0, 4.28], [-1.922, 3.329, 4.28], [1.922, 7.767, 2.0], [5.766, 1.11, 2.0], [3.844, 4.438, 2.0], [5.766, 7.767, 2.0], [9.609, 1.11, 2.0], [7.687, 4.438, 2.0], [-1.922, 7.767, 2.0], [1.922, 1.11, 2.0], [0.0, 4.438, 2.0], [3.843, 6.659, 6.628], [7.687, 0.001, 6.628], [5.765, 3.33, 6.628], [-3.845, 6.658, 6.628], [-5.766, 9.988, 6.628], [-1.923, 3.33, 6.628], [-0.001, 6.659, 6.628], [3.843, 0.001, 6.628], [1.921, 3.33, 6.628], [1.922, 5.548, 7.413], [-0.001, 8.878, 7.413], [3.844, 2.221, 7.413], [5.764, 5.549, 7.414], [3.844, 8.878, 7.414], [7.687, 2.219, 7.413], [-1.921, 5.549, 7.413], [-3.844, 8.877, 7.413], [-0.001, 2.22, 7.414], [5.774, 5.544, 9.768], [3.833, 8.872, 9.767], [7.687, 2.231, 9.768], [-1.932, 5.543, 9.766], [-3.845, 8.888, 9.767], [0.008, 2.215, 9.767], [1.921, 5.559, 9.767], [0.008, 8.872, 9.767], [3.833, 2.215, 9.768], [3.843, 4.439, 10.51], [1.922, 7.768, 10.553], [5.765, 1.11, 10.51], [7.688, 4.439, 10.552], [5.765, 7.768, 10.51], [9.609, 1.11, 10.51], [0.0, 4.439, 10.509], [-1.922, 7.768, 10.509], [1.922, 1.11, 10.552], [-1.923, 7.77, 12.127], [1.922, 7.768, 12.041], [7.687, 4.439, 12.041], [9.609, 1.112, 12.128], [5.765, 1.109, 12.127], [3.843, 4.441, 12.128], [1.922, 1.11, 12.04], [-0.001, 4.437, 12.126], [-5.766, 7.766, 12.127]], "held_atoms": [0, 1, 2, 3, 4, 5, 6, 7, 8, 9, 10, 11, 12, 13, 14, 15, 16, 17, 18, 19, 20, 21, 22, 23, 24, 25, 26], "kicked_atoms": [54, 68], "direction_of_the_kick": [0, 0, 1], "moves_of_over_0.2_Å_by_the_end_of_the_trial_at_7.459_eV": {"Si 54": [-0.12, 0.07, 3.59], "F 68": [0.04, -0.06, 3.61]}}, "run_times": ["r²SCAN relaxation in VASP (72 atoms): 320 s on 32 vCPUs (AMD EPYC).", "single point in VASP (r²SCAN), 7 runs (70 to 72 atoms): 69 to 485 s each on 32 vCPUs (AMD EPYC).", "single points of a free atom or molecule in VASP, in several spin states (r²SCAN), 4 runs (2 atoms): 42 to 52 s each on 16 vCPUs (AMD EPYC, Intel Xeon).", "a leg of a r²SCAN trajectory in VASP, 9 runs (72 atoms): 917 to 4,737 s each on 32 vCPUs (AMD EPYC, Intel Xeon).", "single points in VASP (r²SCAN, r²SCAN+rVV10, PBEsol, RPBE), 2 runs (70 to 72 atoms): 134 to 228 s each on 32 vCPUs (AMD EPYC).", "single points of a free atom or molecule in VASP, in several spin states (r²SCAN, r²SCAN+rVV10, PBEsol, RPBE) (2 atoms): 72 s on 16 vCPUs (AMD EPYC).", "r²SCAN single point in VASP, with Bader's charges by critic2 (72 atoms): 79 s on 32 vCPUs (Intel Xeon).", "single points in VASP (r²SCAN, HSE06), 2 runs (70 to 72 atoms): 609 to 786 s each on 32 vCPUs (AMD EPYC).", "single points of a free atom or molecule in VASP, in several spin states (r²SCAN, HSE06) (2 atoms): 52 s on 16 vCPUs (Intel Xeon)."]}